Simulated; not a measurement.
{"formula": "C18H15Cl3N2Zn", "space_group": "P-1", "property": "band gap", "method": {"name": "HSE06, without phonons or spin–orbit coupling, but for the values that name the coupling", "program": "dft", "known_error": ""}, "notes": ["Coordinates of k are in the reciprocal axes of the conventional cell."], "values": {"band_gap_eV": 3.2, "gap_type": "indirect, but nearly direct", "valence_top_at": "Γ", "conduction_bottom_at": "zone-boundary point k = (0, 0, 0.5)", "least_direct_gap_eV": 3.21, "least_direct_gap_at": "Γ", "band_gap_with_spin_orbit_eV": 3.2}, "structure": {"cell": {"a": 8.066, "b": 9.396, "c": 11.629, "alpha": 99.93, "beta": 94.79, "gamma": 106.2}, "sites": [["N", "2i", 0.0488, 0.2604, 0.0656], ["N", "2i", 0.3599, 0.4989, 0.2991], ["H", "2i", -0.0029, 0.3389, 0.0381], ["H", "2i", 0.0165, 0.1312, 0.7453], ["H", "2i", 0.0271, 0.1315, 0.5543], ["H", "2i", 0.045, 0.4762, 0.3535], ["H", "2i", 0.1098, 0.6976, 0.5257], ["H", "2i", 0.2526, -0.0228, 0.1737], ["H", "2i", 0.272, 0.3471, 0.9955], ["H", "2i", 0.2695, 0.7547, 0.887], ["H", "2i", 0.2596, 0.5805, 0.6935], ["H", "2i", 0.3178, 0.129, 0.7121], ["H", "2i", 0.3289, 0.1337, 0.5174], ["H", "2i", 0.4148, 0.1646, 0.0601], ["H", "2i", 0.4405, 0.9432, 0.78], ["H", "2i", 0.4103, 0.7613, 0.5696], ["H", "2i", 0.4193, 0.4241, 0.7759], ["Zn", "2i", 0.2602, 0.6504, 0.23], ["C", "2i", 0.0266, 0.0557, 0.1659], ["C", "2i", 0.0207, 0.3049, 0.4566], ["C", "2i", 0.048, 0.8386, 0.8744], ["C", "2i", 0.0731, 0.0493, 0.7742], ["C", "2i", 0.0997, 0.2073, 0.5033], ["C", "2i", 0.1063, 0.4019, 0.3901], ["C", "2i", 0.1959, 0.0582, 0.1426], ["C", "2i", 0.2083, 0.2627, 0.0432], ["C", "2i", 0.2166, 0.8368, 0.8547], ["C", "2i", 0.2387, 0.0479, 0.7564], ["C", "2i", 0.2652, 0.2083, 0.4833], ["C", "2i", 0.2757, 0.4042, 0.3673], ["C", "2i", 0.2861, 0.161, 0.0815], ["C", "2i", 0.3097, 0.9413, 0.7963], ["C", "2i", 0.357, 0.3067, 0.4153], ["C", "2i", 0.3907, 0.59, 0.674], ["C", "2i", 0.4726, 0.6877, 0.6069], ["C", "2i", 0.4797, 0.4993, 0.72], ["Cl", "2i", 0.0303, 0.4266, 0.8348], ["Cl", "2i", 0.3328, 0.8636, 0.3679], ["Cl", "2i", 0.3948, 0.6742, 0.0695]], "relaxed_in": "r²SCAN+rVV10", "starting_structure": "a measured one from the Crystallography Open Database"}, "ground_state": {"method": "r²SCAN+rVV10", "program": "dft", "energy_above_hull_meV_per_atom": 162, "band_gap_eV": 2.51, "magnetic_order": "none"}, "notes_on_the_results": {"notes": ["At their nearest, the two edges' k-points lie 0.28 Å⁻¹ apart.", "Spin–orbit coupling doesn't change the gap in r²SCAN on this structure, and so is taken not to change HSE06's.", "The remaining notes are on the crystal's structure and ground state.", "Its volume ends 7% smaller than in the measured structure from which it began. The calculation leaves out thermal and zero-point expansion."]}, "run_times": {"this_property": ["HSE06 single point with band energies (78 atoms, 12 k-points, bands at 6 k-points): 51 s on 32 vCPUs (Intel Xeon).", "r²SCAN single point, 2 runs (78 atoms): 16 s (60 k-points) and 19 s (18 k-points) on 16 vCPUs.", "r²SCAN single point with band energies, 2 runs (78 atoms, 18 k-points): 30 s (bands at 29 k-points) and 72 s (bands at 95 k-points) on 16 vCPUs (Intel Xeon).", "r²SCAN+SOC single point with band energies (78 atoms, 18 k-points, with a search for the band edges over many further k-points): 48 s on 16 vCPUs (Intel Xeon).", "Together these used 77 vCPU-minutes.", "Of these, the runs added for a study of the band edges with spin–orbit coupling (methods run: r²SCAN, r²SCAN+SOC) used 49 vCPU-minutes.", "A calculation may also rest on runs that weren't added for it."]}}